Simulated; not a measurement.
{"formula": "LaMg3In4", "space_group": "P4/mmm", "property": "relaxed structure and formation energy", "method": {"name": "r²SCAN", "program": "dft", "known_error": "On alloys and other crystals with few anions or none in our tests, it missed measured formation enthalpies by 0.05 eV per atom and volumes by 1.5% on average. Its competing phases and elements may have used any of our builds. Put on one zero, their energies agreed within 0.13 meV per atom in nine of ten, but about one magnetic run in fifty ended in another state."}, "notes": ["A learned potential took the relaxation's first steps, and DFT finished it. No distortion of lower symmetry was looked for, except any that an order of spins or orbitals brings, so the crystal may be unstable against one.", "The hull is built from a list of measured and predicted phases of these elements, in the same method. Most of those were relaxed by a learned potential and then loosely by DFT, which in a few left the potential's cell as it was.", "The states at the Fermi level are averaged over about 0.1 eV.", "A label such as Mg1 counts that element's sites, in the structure's order.", "The formation energy is relative to double hcp La, hcp Mg and tetragonal In.", "Our list of phases has no other structure of this formula, so none was compared."], "values": {"formation_energy_eV_per_atom": -0.306, "energy_above_hull_meV_per_atom": 51, "cohesive_energy_eV_per_atom": 2.64, "band_gap_eV": 0.0, "states_at_fermi_level_per_eV_per_atom": 0.33, "unenhanced_sommerfeld_coefficient_mJ_per_K2_per_mol_of_atoms": 0.79, "density_g_per_cm3": 5.63, "volume_Å3_per_atom": 24.75, "magnetic_order": "none", "dimensions_of_bonding": 3, "is_polar": false, "nearest_neighbours_Å": {"Mg–In": 3.09, "La–In": 3.33}, "neighbours": {"La": "8 In at 3.33 Å and 4 Mg at 3.44 Å [cuboctahedron]", "Mg1": "8 In at 3.09 Å and 4 Mg at 3.44 Å [distorted cuboctahedron]", "Mg2": "8 In at 3.33 Å and 4 La at 3.44 Å [cuboctahedron]", "Mg3": "8 In at 3.09 Å and 4 Mg at 3.44 Å [distorted cuboctahedron]", "In": "6 Mg (4 at 3.09 and 2 at 3.33 Å), 2 La at 3.33 Å and 4 In at 3.44 Å"}, "lowest_mixture_of_other_formulas": [{"formula": "Mg2In", "space_group": "P-62m", "share_of_atoms": 0.469, "formation_energy_eV_per_atom": -0.13, "structure_is_from": "the Materials Project"}, {"formula": "LaIn3", "space_group": "P6_3/mmc", "share_of_atoms": 0.375, "formation_energy_eV_per_atom": -0.598, "structure_is_by_analogy": true}, {"formula": "LaMg2In2", "space_group": "I4/mmm", "share_of_atoms": 0.156, "formation_energy_eV_per_atom": -0.46, "structure_is_from": "OQMD"}], "energy_above_that_mixture_meV_per_atom": 51}, "structure": {"cell": {"a": 4.86, "c": 8.385}, "sites": [["La", "1a", 0, 0, 0], ["Mg", "1b", 0, 0, 0.5], ["Mg", "1c", 0.5, 0.5, 0], ["Mg", "1d", 0.5, 0.5, 0.5], ["In", "4i", 0, 0.5, 0.272]], "relaxed_in": "r²SCAN", "before_relaxation": {"source": "a calculated one from the Alexandria database", "space_group": "P4/mmm", "cell": {"a": 5.045, "c": 7.935}, "sites": [["La", "1a", 0, 0, 0], ["Mg", "1b", 0, 0, 0.5], ["Mg", "1c", 0.5, 0.5, 0], ["Mg", "1d", 0.5, 0.5, 0.5], ["In", "4i", 0, 0.5, 0.2737]]}}, "notes_on_the_results": {"notes": ["No moments survive from a start with parallel spins."]}, "run_times": {"relaxation_and_ground_state": ["The learned potential PET-MAD, first guess at the structure, which DFT may not use (8 atoms): 12 s on 4 vCPUs (AMD EPYC).", "r²SCAN single point, 4 runs (8 atoms): from 7 s (150 k-points, light settings) to 13 s (400 k-points) on 4 vCPUs (AMD EPYC), summing to 41 s.", "r²SCAN relaxation, 2 runs (8 atoms, 192 k-points, spin-polarised, 10 steps): 19 s each on 16 vCPUs (AMD EPYC).", "r²SCAN relaxation (8 atoms, 192 k-points, 2 steps): 10 s on 4 vCPUs (AMD EPYC).", "r²SCAN single point with band energies (8 atoms, 216 k-points, bands at 121 k-points): 17 s on 4 vCPUs (AMD EPYC).", "Together these used 15 vCPU-minutes."]}}